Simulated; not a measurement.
{"formula": "Fe7Ti3O15", "space_group": "Cc", "property": "orbital make-up of the electronic states", "method": {"name": "r²SCAN+U (U = 2.5 eV on Fe and 1.4 eV on Ti), with Löwdin's projections of the states", "program": "our DFT code", "known_error": "In our tests on eleven compounds of Cr to Ni, VASP's U, which acts on other orbitals than our DFT code's, gave the d states 1 to 9 points more of the valence edge, in one made the lowest empty state another band's, and moved the d states' centre up by up to 0.4 eV and the anion's p down by up to 0.6 in the five where those were compared, while another choice of orbitals often changes a share by 10 to 60% of itself."}, "notes": ["Our DFT code projects the states on free atoms' orbitals, made orthogonal by Löwdin's method, and our own script averages over energy, so counts and shares are approximate.", "A shell's centre is the mean energy of the middle 80% of its filled states, over all its element's atoms, and its marks are the means around their 10% and 90% points. Its count includes its share of the bonds, so a formally empty shell has one too.", "What a shell has below the lowest energy that is counted, as in the 2s bands of N, O and F, is left out, so its count can be short.", "Energies are from the valence-band top, and states are counted down to −12 eV. A shell may have gaps between its marks, so its centre is a mean and needn't be a level. Weight in a distant band can pull a mark far out, and the centre too.", "The U lowers the filled states of the shell that it acts on and raises the empty ones, so these figures depend on its size.", "The shares of the highest filled and the lowest empty state are means over any states that are degenerate with them. Those within 0.3 eV can differ, since a flatter band nearby can outweigh that state.", "The rest of the states lies in shells that aren't named, such as most elements' outer s, or in no orbital, as between the atoms. Most metals' empty p shells aren't projected on, so their neighbours' counts and shares take in part of that weight.", "The remaining notes are on the crystal's structure and ground state.", "In our tests on oxides, the gap in r²SCAN with a U missed measured ones by 0.5 eV on average, and was about as often too wide as too narrow.", "r²SCAN+U can choose the wrong magnetic order, or give one to a crystal that really has none."], "caution": "The crystal's structure or ground state is in some doubt; see the notes after the results.", "structure": {"cell": {"a": 9.663, "b": 5.093, "c": 21.195, "beta": 94.5}, "sites": [["Fe", "4a", 0, 0.2354, 0], ["Fe", "4a", 0.0952, 0.2545, 0.4435], ["Fe", "4a", 0.1079, 0.2615, 0.3017], ["Fe", "4a", 0.1976, 0.239, 0.7427], ["Fe", "4a", 0.2008, 0.2495, 0.6005], ["Fe", "4a", 0.2974, 0.235, 0.9], ["Fe", "4a", 0.3989, 0.2498, 0.1991], ["Ti", "4a", 0.2948, 0.2453, 0.0378], ["Ti", "4a", 0.4003, 0.2661, 0.3421], ["Ti", "4a", 0.4938, 0.2408, 0.6447], ["O", "4a", 0.0228, 0.0894, 0.7856], ["O", "4a", 0.0544, 0.4365, 0.2184], ["O", "4a", 0.0769, 0.0789, 0.6596], ["O", "4a", 0.1178, 0.3978, 0.0887], ["O", "4a", 0.1567, 0.0649, 0.5212], ["O", "4a", 0.1762, 0.4047, 0.9658], ["O", "4a", 0.2223, 0.1239, 0.3827], ["O", "4a", 0.2534, 0.4472, 0.8163], ["O", "4a", 0.2822, 0.0986, 0.2624], ["O", "4a", 0.3192, 0.3729, 0.6808], ["O", "4a", 0.3496, 0.048, 0.1139], ["O", "4a", 0.3768, 0.4256, 0.5621], ["O", "4a", 0.4197, 0.1133, 0.9862], ["O", "4a", 0.4513, 0.4584, 0.4141], ["O", "4a", 0.4855, 0.0627, 0.8582]], "relaxed_in": "r²SCAN+U (U = 2.5 eV on Fe and 1.4 eV on Ti)", "starting_structure": "a calculated one from the Materials Project"}, "values": {"filled_shells": {"Fe 3d": {"electrons_per_atom": 5.9, "centre_eV": -5.51, "lower_mark_eV": -8.2, "upper_mark_eV": -1.4}, "Ti 3d": {"electrons_per_atom": 1.9, "centre_eV": -4.96, "lower_mark_eV": -6.9, "upper_mark_eV": -2.5}, "O 2p": {"electrons_per_atom": 5.1, "centre_eV": -4.37, "lower_mark_eV": -6.9, "upper_mark_eV": -2.2}}, "shares_within_0.3_eV_of_the_valence_band_top_percent": {"Fe 3d": 84, "O 2p": 12, "Ti 3d": 3, "the rest": 1}, "shares_within_0.3_eV_of_the_conduction_band_bottom_percent": {"Fe 3d": 81, "Ti 3d": 12, "O 2p": 6, "the rest": 2}, "shares_of_the_highest_filled_state_percent": {"Fe 3d": 83, "O 2p": 14, "Ti 3d": 2, "the rest": 2}, "shares_of_the_lowest_empty_state_percent": {"Fe 3d": 80, "Ti 3d": 13, "O 2p": 5, "the rest": 2}}, "ground_state": {"method": "r²SCAN+U", "program": "our DFT code", "energy_above_hull_meV_per_atom": 30, "magnetic_order": "antiferromagnetic"}, "notes_on_the_results": {"notes": ["The remaining notes are on the crystal's structure and ground state.", "The electrons with a U may settle in several states, and this is the lowest that a search found in this cell."]}, "run_times": {"this_property": ["Our DFT code, r²SCAN+U single point with density of states (50 atoms, 147 k-points, 432-point k-mesh for the density of states, spin-polarised): 37 min on 32 vCPUs (Intel Xeon)."]}}